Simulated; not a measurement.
{"formula": "Ca2MnO4", "space_group": "I4_1/acd", "property": "barrier to an ion's migration", "of": {"ion": "O", "charge": -2, "mechanism": "vacancy", "path": "the easiest"}, "method": {"name": "r²SCAN+U (U = 1.7 eV on Mn) in a supercell, on paths from nudged elastic bands in the learned potential PET-OMat", "program": "The DFT code, with UPET 0.3.1 and ASE 3.30 for the paths", "known_error": "For doubly charged ions in magnets we have compared only two barriers with measurements, and r²SCAN+U was within the measured range for Co in CoO, and 0.4 eV above it for Ni in NiO, where half of that came from a saddle that ended in a higher electronic state."}, "notes": ["The barrier is the least energy, above the lowest form of one isolated vacancy, at which the hops that were found join into an endless path. The energy to make the vacancy, its binding to other defects, and zero-point motion are left out.", "The supercell has 112 atoms and repeats every 10.3 Å, with the crystal's lattice held. The vacancy is made by removing O²⁻, against a uniform background charge, so no polaron goes with it.", "The potential's own figures come from structures that the learned potential PET-OMat relaxed and DFT didn't. The potential was trained on PBE, and has no notion of charge.", "Within one search, any second potential only recalculates the energies, with no atom moved, and its figures aren't given here.", "An element's sites are numbered in the order in which the structure lists them.", "The search follows a limited number of forms and hops, and can miss a lower path.", "Fixed settings of the search for hops, unless a run says otherwise: BFGS relaxes the defect's forms to 0.015 eV/Å or for 150 steps, whichever comes first. Each hop is first relaxed halfway along, in up to 5 of the roomiest ways past the atoms in between. Only hops that may bear on a barrier, and a few more, get a band, by one of those ways. Another way gets one only if its middle lies below that band's top, so a lower way can be missed. A band starts with 5 to 9 images between its ends, and has springs of 1 eV/Å² and the improved tangent. FIRE moves it to 0.3 eV/Å or for 25 steps, and then, with its top image climbing and looser limits for the others, to 0.04 eV/Å or for 80 steps. A band that passes a resting place is split there. A top image that hasn't settled is then moved on its own, by BFGS. A hop is given up if its ends relax to other places, if over 0.12 eV/Å is left on its top image, or if an atom jumps over 2.2 Å between images. In a larger cell BFGS relaxes each form and saddle to 0.01 eV/Å or for 110 steps, with a saddle kept from moving along its unstable mode, or along its band if none is found. It counts as lost there if its fastest atom's distance to one of its 4 nearest neighbours changes by over 0.3 Å. Any band still running 120 minutes into the search is stopped, and so is any relaxation at 180 minutes.", "Fixed settings of the denser bands in PET-OMat: up to 12 hops that still have no saddle, and may decide the easiest path or the barrier that was asked for, get such bands from two starts, and keep the lower. Those have 7 to 35 images between their ends, whatever number the run has set, and springs of 5 eV/Å². FIRE moves them whole for up to 250 steps, and only then do their top images climb, by BFGS. They are given up 220 minutes into the search, and in this potential the search's other two limits on time are 180 minutes longer than usual.", "Fixed settings of DFT's correction of a hop: it takes up to 10 quasi-Newton steps, which start from the potential's force constants and move no atom over 0.2 Å. They end once the next is predicted to change the energy by under 0.02 eV, or 0.06 after the last that is allowed, and that change is added. A saddle whose first forces reach 0.15 eV/Å (rms) is also tested by a step off it, if any step is left.", "The remaining notes are on the crystal's structure and ground state.", "In our tests on oxides, the gap in r²SCAN with a U missed measured ones by 0.5 eV on average, and was about as often too wide as too narrow.", "r²SCAN+U can choose the wrong magnetic order, or give one to a crystal that really has none."], "caution": "Some of these results are doubtful; see the notes after them.", "values": {"barrier_eV": 0.94, "path_crosses_the_crystal": "along ⟨110⟩, or along a like direction in a separate row", "hops_calculated_in_DFT": [{"between": "O1 and O2", "length_Å": 2.69, "saddle_above_the_lowest_form_eV": 0.94}, {"between": "O1 and O2", "length_Å": 2.69, "saddle_above_the_lowest_form_eV": 0.94}, {"between": "O2 and O2", "length_Å": 2.63, "direction": "in the ab plane", "saddle_above_the_lowest_form_eV": 1.61}], "energy_above_the_lowest_form_eV": {"O1": 0.0, "O2": 0.23}, "neighbours_of_the_moving_ion": {"at_the_limiting_saddle": "1 Mn at 1.78 Å and 2 Ca at 2.20 to 2.29 Å", "nearest_other_atom_there": "O at 2.50 Å", "nearest_Mn_there_had_they_not_moved": "1.73 Å", "nearest_Mn_when_it_is_on_its_lattice_site": "2 at 1.86 Å"}, "by_the_learned_potential_alone": {"barrier_without_size_correction_eV": null, "energies_along_the_limiting_hop_without_size_correction_eV": [0.48, 0.59, 0.86, 1.08, 0.71, 0.18, 0.0], "limiting_hop_bows_by_Å": 0.5}}, "structure": {"origin_choice": 2, "cell": {"a": 5.169, "c": 24.134}, "sites": [["Ca", "16d", 0, 0.25, 0.0507], ["Mn", "8a", 0, 0.25, 0.375], ["O", "16d", 0, 0.25, 0.2945], ["O", "16f", 0.2053, 0.4553, 0.125]], "relaxed_in": "r²SCAN+U (U = 1.7 eV on Mn)", "starting_structure": "a calculated one from the Materials Project"}, "ground_state": {"method": "r²SCAN+U", "program": "dft", "energy_above_hull_meV_per_atom": 0, "magnetic_order": "antiferromagnetic"}, "notes_on_the_results": {"notes": ["As the potential relaxes it in this supercell, without DFT, the vacancy is lowest at O2. It is 0.46 eV higher at O1.", "The potential's figures are counted from its own lowest form, which it puts 0.46 eV below the one that is lowest in r²SCAN+U.", "The barrier isn't corrected for the strain between the defect and its periodic copies, which is often worth 0.1 eV. The potential's correction, from a cell of 224 atoms (11.6 Å), wasn't applied, since the potential misses r²SCAN+U's energy for a form or saddle here by over 0.2 eV. With the larger cell's energies, the potential's own barrier would go from 1.07 to 0.94 eV. No elastic band was run there, and its forms and saddles were only relaxed again, so one of them may have turned into another.", "The supercell's net moment is 0.0 μB with the vacancy at rest, and 0.0 at the saddle. Each was started from one pattern of spins, and other states of the spins or orbitals, which weren't searched, could shift the barrier.", "On the potential's vacancy and saddle, r²SCAN+U found forces of 0.38 eV/Å (rms). Relaxing them in r²SCAN+U moved atoms by up to 0.17 Å. That took 2 steps for the vacancy and 3 steps for the saddle.", "Of 14 candidate hops, the potential has a finished band for 9. With no correction for the cell's size, it has the limiting hop's top at 1.08 eV. The lowest hops that this calculation left to the potential are one from O1 to O1, of 3.36 Å in the ac plane, with its top at 1.96 eV; one from O1 to O1, of 3.36 Å in the bc plane, at 2.02 eV; one from O1 to O1, of 3.66 Å along ⟨110⟩, at 2.19 eV. Those with no finished band include one from O1 to O2, of 4.36 Å, whose roughly relaxed middle lies at 3.02 eV.", "Joining hops into one network in all three directions takes 1.54 eV, by a calculation that rests partly on structures which only the potential relaxed.", "The potential's own barrier has no value, since the vacancy's forms shift against each other by 0.20 eV between supercells of 112 and 224 atoms. Taken as they stand, its energies give 1.07 eV in this supercell. PET-OMat learned the oxides and fluorides of Mn with a Hubbard U. PET-OMat takes no spins as input, and learned mostly from parallel ones."]}, "run_times": {"this_property": ["The learned potential PET-OMat, relaxations and nudged elastic bands for a vacancy's hops, then single points of the smaller cell in MACE-MPA-0 (111 atoms, at least 9 paths, minima and saddles relaxed again with 223 atoms): 1.8 h on 16 vCPUs (AMD EPYC).", "The learned potential PET-OMat, finite-difference Hessian to precondition DFT's steps, 5 runs (111 atoms): 70 s to 2.7 min each on 4 vCPUs, summing to 10 min.", "r²SCAN+U single point, 22 runs (111 atoms, 1 k-point, spin-polarised, charged cell): 21 to 45 s each on 16 vCPUs, summing to 11 min.", "Together these used 32 vCPU-hours."]}}